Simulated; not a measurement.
{"material": "SnS₂ on HfNI", "family": "stacked monolayers of unlike semiconductors", "design": {"first": "HfNI", "second": "SnS2"}, "what": "The band offsets of one monolayer on another. The barrier for an electron is the second sheet's conduction edge less the first's, and for a hole the first's valence edge less the second's. Where a sheet's two faces are of different elements, the one named last faces the other sheet. A polar sheet's free structure may be given either way up. No sheet's stability was tested. Structures are Cartesian, in Å.", "method": "Each free sheet is relaxed in r²SCAN+rVV10 within its structure type, after a rough relaxation in PBEsol. Its band edges against the vacuum are HSE06's, with r²SCAN's shift by spin–orbit coupling. A slightly strained common cell, relaxed in r²SCAN+rVV10, adds the dipole that joining makes. It stands for a twisted or incommensurate stack, on which the spacing and binding depend. The sheets' mixing of states and screening of each other are left out, as are excitons, and an alloy is one ordered cell. All is in VASP, without spin polarisation.", "check_against_measurements": {"summary": "No barrier for electrons was scored against a measurement in this family. Five between dichalcogenides of Mo, W or Pt were missed by 0.07 eV on average (Baranowski 2017, Li 2021, Catanzaro 2023, Zhao 2024, Zhang 2025). The one that was found for another sheet, from MoS₂ into BN, is converted from two measurements for holes that disagree (Xing 2020, Huberich 2026), and the calculation is 1.3 eV under their mean. The barrier for holes failed its check, mostly through doubtful measurements that it missed by up to 2.8 eV, as from WSe₂ into SnS₂ (Zribi 2019). It was 0.4 to 0.5 eV too small into BN from three dichalcogenides (Ulstrup 2019, Sushko 2020, Magorrian 2022), and 0.4 too large from MoSe₂ into PbI₂ (Xiao 2020). From WS₂ into GaS it is 0.97 eV, against 0.58 for stoichiometric GaS and 0.92 for a sulphur-poor film (Lu 2021). The least change below is a guess from those misses. No binding energy was checked.", "properties": {"barrier for electrons": {"bar": "unchecked", "least_change_taken_as_resolved": "0.6 eV"}}, "failed": {"barrier for holes": "an error in a change of 1.12 eV, against a bar of 0.35 and 1.07 for predicting no change, mostly through three doubtful measurements among nine"}}, "first": {"name": "HfNI", "formula": "HfNI", "structure_type": "like β-ZrNCl", "edges_against_the_facing_vacuum_eV": {"r2SCAN": {"valence": -5.295, "conduction": -4.023}, "HSE06": {"valence": -5.589, "conduction": -3.805}, "HSE06_with_spin_orbit_shift": {"valence": -5.179, "conduction": -3.813}}, "edges_in_this_cell's_zone": ["Γ", "K"], "gap_eV": 1.367, "least_direct_gap_eV": 2.448, "vacuum_rise_from_far_to_facing_side_eV": 0.0, "before_relaxing": {"symbols": ["I", "Hf", "N", "N", "Hf", "I"], "cell": [[3.62, 0.0, 0.0], [-1.81, 3.135012, 0.0], [0.0, 0.0, 21.151908]], "positions": [[1.81, 1.045004, 7.0], [0.0, 0.0, 9.275954], [-0.0, 2.090008, 9.725954], [0.0, 0.0, 11.425954], [-0.0, 2.090008, 11.875954], [1.81, 1.045004, 14.151908]]}, "relaxed": {"symbols": ["I", "Hf", "N", "N", "Hf", "I"], "cell": [[3.686929, 0.0, 0.0], [-1.843465, 3.192975, 0.0], [0.0, 0.0, 20.91939]], "positions": [[1.843465, 1.064325, 7.0], [0.0, -0.0, 9.194117], [0.0, 2.12865, 9.592948], [0.0, -0.0, 11.326442], [0.0, 2.12865, 11.725273], [1.843465, 1.064325, 13.91939]]}}, "second": {"name": "SnS2", "formula": "SnS2", "structure_type": "octahedra, like CdI₂", "edges_against_the_facing_vacuum_eV": {"r2SCAN": {"valence": -7.094, "conduction": -5.125}, "HSE06": {"valence": -7.396, "conduction": -4.936}, "HSE06_with_spin_orbit_shift": {"valence": -7.391, "conduction": -4.934}}, "edges_in_this_cell's_zone": ["0.28 Å⁻¹ from Γ", "M"], "gap_eV": 2.457, "least_direct_gap_eV": 2.74, "vacuum_rise_from_far_to_facing_side_eV": 0.0, "before_relaxing": {"symbols": ["S", "Sn", "S"], "cell": [[3.4892, 0.0, 0.0], [-1.7446, 3.021736, 0.0], [0.0, 0.0, 16.753491]], "positions": [[-0.0, 2.014491, 7.0], [0.0, 0.0, 8.376745], [1.7446, 1.007245, 9.753491]]}, "relaxed": {"symbols": ["S", "Sn", "S"], "cell": [[3.656027, 0.0, 0.0], [-1.828014, 3.166213, 0.0], [0.0, 0.0, 16.933342]], "positions": [[-0.0, 2.110808, 7.0], [-0.0, 0.0, 8.466671], [1.828014, 1.055404, 9.933342]]}}, "alignment": "type II, with electrons in SnS₂ and holes in HfNI, 0.30 eV apart", "barriers_from_first_into_second_eV": {"electron": -1.064, "hole": 2.154}, "stack": {"principal_strains": [[-0.0042, -0.0042], [0.0042, 0.0042]], "spacing_A": 3.591, "rigid_binding_meV_per_A2": 13.87, "rise_of_second_sheet_by_the_dipole_eV": 0.057, "before_relaxing": {"symbols": ["I", "Hf", "N", "N", "Hf", "I", "I", "Hf", "N", "N", "Hf", "I", "I", "Hf", "N", "N", "Hf", "I", "I", "Hf", "N", "N", "Hf", "I", "I", "Hf", "N", "N", "Hf", "I", "I", "Hf", "N", "N", "Hf", "I", "I", "Hf", "N", "N", "Hf", "I", "S", "Sn", "S", "S", "Sn", "S", "S", "Sn", "S", "S", "Sn", "S", "S", "Sn", "S", "S", "Sn", "S", "S", "Sn", "S"], "cell": [[9.713905, 0.0, 0.0], [4.856952, 8.412489, 0.0], [0.0, 0.0, 27.389732]], "positions": [[7.632353, 5.207731, 7.0], [8.326204, 7.210705, 9.194117], [9.713904, 5.608326, 9.592948], [8.326204, 7.210705, 11.326442], [9.713904, 5.608326, 11.725273], [7.632353, 5.207731, 13.91939], [11.101605, 4.005947, 7.0], [11.795456, 6.00892, 9.194117], [3.469251, 4.406541, 9.592948], [11.795456, 6.00892, 11.326442], [3.469251, 4.406541, 11.725273], [11.101605, 4.005947, 13.91939], [4.856952, 2.804162, 7.0], [5.550803, 4.807136, 9.194117], [6.938503, 3.204757, 9.592948], [5.550803, 4.807136, 11.326442], [6.938503, 3.204757, 11.725273], [4.856952, 2.804162, 13.91939], [8.326204, 1.602378, 7.0], [9.020054, 3.605352, 9.194117], [10.407755, 2.002973, 9.592948], [9.020054, 3.605352, 11.326442], [10.407755, 2.002973, 11.725273], [8.326204, 1.602378, 13.91939], [2.081551, 0.400594, 7.0], [2.775401, 2.403568, 9.194117], [4.163102, 0.801189, 9.592948], [2.775401, 2.403568, 11.326442], [4.163102, 0.801189, 11.725273], [2.081551, 0.400594, 13.91939], [10.407754, 7.611299, 7.0], [6.244653, 1.201784, 9.194117], [12.489306, 8.011894, 9.592948], [6.244653, 1.201784, 11.326442], [12.489306, 8.011894, 11.725273], [10.407754, 7.611299, 13.91939], [4.163101, 6.409515, 7.0], [0.0, 0.0, 9.194117], [6.244653, 6.81011, 9.592948], [0.0, 0.0, 11.326442], [6.244653, 6.81011, 11.725273], [4.163101, 6.409515, 13.91939], [10.023905, 5.778326, 20.389732], [11.411605, 7.380705, 18.923061], [9.330054, 7.7813, 17.45639], [9.330055, 2.172974, 20.389732], [10.717755, 3.775352, 18.923061], [8.636204, 4.175948, 17.45639], [6.554653, 4.576542, 20.389732], [7.942354, 6.17892, 18.923061], [5.860802, 6.579516, 17.45639], [5.860803, 0.97119, 20.389732], [7.248503, 2.573568, 18.923061], [5.166952, 2.974164, 17.45639], [3.085401, 3.374758, 20.389732], [4.473102, 4.977136, 18.923061], [12.105455, 5.377732, 17.45639], [7.248503, 8.181895, 20.389732], [3.779252, 1.371784, 18.923061], [1.6977, 1.772379, 17.45639], [13.493156, 6.980111, 20.389732], [0.31, 0.17, 18.923061], [7.942353, 0.570595, 17.45639]]}, "relaxed": {"symbols": ["I", "Hf", "N", "N", "Hf", "I", "I", "Hf", "N", "N", "Hf", "I", "I", "Hf", "N", "N", "Hf", "I", "I", "Hf", "N", "N", "Hf", "I", "I", "Hf", "N", "N", "Hf", "I", "I", "Hf", "N", "N", "Hf", "I", "I", "Hf", "N", "N", "Hf", "I", "S", "Sn", "S", "S", "Sn", "S", "S", "Sn", "S", "S", "Sn", "S", "S", "Sn", "S", "S", "Sn", "S", "S", "Sn", "S"], "cell": [[9.713905, 0.0, 0.0], [4.856952, 8.412489, 0.0], [0.0, 0.0, 27.448838]], "positions": [[7.632314, 5.20754, 7.000176], [8.326037, 7.210476, 9.196322], [9.713959, 5.608532, 9.598541], [8.327177, 7.209833, 11.33518], [9.714094, 5.608417, 11.735925], [7.629243, 5.211024, 13.935442], [11.101683, 4.006031, 7.000201], [11.79539, 6.008992, 9.19624], [3.469052, 4.406588, 9.599128], [11.79496, 6.007818, 11.334791], [3.469055, 4.406005, 11.736187], [11.099829, 4.003706, 13.938061], [4.856944, 2.804173, 7.00034], [5.550681, 4.807453, 9.19637], [6.938913, 3.204942, 9.59927], [5.550326, 4.807402, 11.335148], [6.93847, 3.204856, 11.735877], [4.853596, 2.802228, 13.918244], [8.326322, 1.602448, 7.000016], [9.020281, 3.605493, 9.19623], [10.407344, 2.003115, 9.599114], [9.020627, 3.607175, 11.33483], [10.407457, 2.003453, 11.736908], [8.328156, 1.607619, 13.930328], [2.081506, 0.400405, 7.0], [2.775149, 2.403322, 9.196257], [4.16288, 0.800944, 9.599122], [2.77414, 2.403131, 11.334686], [4.163301, 0.801419, 11.73597], [2.082521, 0.396144, 13.935589], [10.407536, 7.611372, 7.000157], [6.244859, 1.201765, 9.196164], [12.489046, 8.01172, 9.599189], [6.244977, 1.201871, 11.334327], [12.488631, 8.01175, 11.736877], [10.414125, 7.610685, 13.930432], [4.162869, 6.409633, 7.000029], [4.1e-05, -0.000114, 9.196413], [6.244854, 6.810151, 9.59916], [-0.000148, -0.000354, 11.335786], [6.244915, 6.809833, 11.7378], [4.161578, 6.410123, 13.937899], [10.023931, 5.778528, 20.445071], [11.411777, 7.380478, 18.984911], [9.32426, 7.784021, 17.524129], [9.330005, 2.172017, 20.447051], [10.719707, 3.775688, 18.98306], [8.638596, 4.171802, 17.520016], [6.555843, 4.577975, 20.448639], [7.941196, 6.178681, 18.984896], [5.862652, 6.580181, 17.518276], [5.860935, 0.970967, 20.448425], [7.249538, 2.57484, 18.987331], [5.169995, 2.976649, 17.534689], [3.085867, 3.375003, 20.448838], [4.47287, 4.978449, 18.986534], [12.107446, 5.378758, 17.518956], [7.247214, 8.183738, 20.448608], [3.778339, 1.369966, 18.987364], [1.696686, 1.776519, 17.521789], [13.49437, 6.977791, 20.44754], [0.309976, 0.169569, 18.985562], [7.939803, 0.56392, 17.524965]]}}, "run_times": ["r²SCAN+rVV10 relaxation of a free sheet in VASP, on 9×9 k-points, 2 runs (3 to 6 atoms): 256 to 476 s each on 16 vCPUs (AMD EPYC, Intel Xeon).", "r²SCAN and HSE06 bands of a free sheet in VASP, on 12×12 k-points (6 atoms): 1,284 s on 16 vCPUs (AMD EPYC).", "r²SCAN bands of a free sheet with spin–orbit coupling in VASP, on 24×24 k-points (6 atoms): 400 s on 16 vCPUs (AMD EPYC).", "r²SCAN and HSE06 bands of a free sheet in VASP, on 18×18 k-points (3 atoms): 174 s on 16 vCPUs (Intel Xeon).", "r²SCAN bands of a free sheet with spin–orbit coupling in VASP, on 36×36 k-points (3 atoms): 240 s on 16 vCPUs (Intel Xeon).", "r²SCAN+rVV10 search for the stack's spacing in VASP, on 3×3 k-points (63 atoms): 3,238 s on 16 vCPUs (AMD EPYC).", "r²SCAN+rVV10 relaxation of the stack in VASP, on 3×3 k-points (63 atoms): 2,965 s on 16 vCPUs (AMD EPYC).", "r²SCAN+rVV10 energy and dipole of the stack in VASP, on 3×3 k-points (63 atoms): 1,887 s on 16 vCPUs (AMD EPYC).", "r²SCAN+rVV10 energy and dipole of the stack's lower sheet in VASP, on 3×3 k-points (42 atoms): 1,317 s on 16 vCPUs (AMD EPYC).", "r²SCAN+rVV10 energy and dipole of the stack's upper sheet in VASP, on 3×3 k-points (21 atoms): 454 s on 16 vCPUs (AMD EPYC)."]}